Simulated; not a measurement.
{"formula": "C16H11N3", "space_group": "P-1", "property": "orbital make-up of the electronic states", "method": {"name": "r²SCAN+rVV10, with Löwdin's projections of the states", "program": "our DFT code", "known_error": "In our tests on 61 crystals, our DFT code and VASP agreed within 0.05 eV on a centre and 1 point on a share nine times in ten, but another choice of orbitals often changes a share by 10 to 60% of itself, and typically moves a centre by 0.1 eV, or by 0.3 for an early metal's d and 0.7 for a metal's p."}, "notes": ["Our DFT code projects the states on free atoms' orbitals, made orthogonal by Löwdin's method, and our own script averages over energy, so counts and shares are approximate.", "A shell's centre is the mean energy of the middle 80% of its filled states, over all its element's atoms, and its marks are the means around their 10% and 90% points. Its count includes its share of the bonds, so a formally empty shell has one too.", "What a shell has below the lowest energy that is counted, as in the 2s bands of N, O and F, is left out, so its count can be short.", "Energies are from the valence-band top, and states are counted down to −12 eV. A shell may have gaps between its marks, so its centre is a mean and needn't be a level. Weight in a distant band can pull a mark far out, and the centre too.", "The shares of the highest filled and the lowest empty state are means over any states that are degenerate with them. Those within 0.3 eV can differ, since a flatter band nearby can outweigh that state.", "The rest of the states lies in shells that aren't named, such as most elements' outer s, or in no orbital, as between the atoms.", "The remaining notes are on the crystal's structure and ground state.", "In a crystal of molecules, the gap in r²SCAN+rVV10 was typically 35 to 45% narrower than by G₀W₀ in our tests."], "values": {"filled_shells": {"C 2p": {"electrons_per_atom": 2.8, "centre_eV": -4.66, "lower_mark_eV": -9.6, "upper_mark_eV": -0.9}, "H 1s": {"electrons_per_atom": 0.7, "centre_eV": -5.78, "lower_mark_eV": -9.8, "upper_mark_eV": -3.0}, "N 2p": {"electrons_per_atom": 3.3, "centre_eV": -3.89, "lower_mark_eV": -9.2, "upper_mark_eV": -0.8}}, "shares_within_0.3_eV_of_the_valence_band_top_percent": {"C 2p": 75, "N 2p": 23, "the rest": 1}, "shares_within_0.3_eV_of_the_conduction_band_bottom_percent": {"C 2p": 79, "N 2p": 17, "H 1s": 1, "the rest": 4}, "shares_of_the_highest_filled_state_percent": {"C 2p": 81, "N 2p": 18, "the rest": 1}, "shares_of_the_lowest_empty_state_percent": {"C 2p": 79, "N 2p": 16, "H 1s": 1, "the rest": 4}}, "structure": {"cell": {"a": 6.925, "b": 9.443, "c": 9.881, "alpha": 112.56, "beta": 91.21, "gamma": 91.01}, "sites": [["C", "2i", -0.0018, 0.2115, 0.0227], ["C", "2i", 0.0382, 0.2966, 0.9385], ["C", "2i", 0.1074, 0.3352, 0.5734], ["C", "2i", 0.1429, 0.1852, 0.1092], ["C", "2i", 0.1428, 0.4915, 0.6411], ["C", "2i", 0.2246, 0.3561, 0.9418], ["C", "2i", 0.2271, 0.0755, 0.4604], ["C", "2i", 0.2624, 0.2353, 0.5396], ["C", "2i", 0.3058, 0.9349, 0.7389], ["C", "2i", 0.3304, 0.2438, 0.1123], ["C", "2i", 0.3324, 0.5497, 0.6742], ["C", "2i", 0.3699, 0.33, 0.0275], ["C", "2i", 0.452, 0.2934, 0.5782], ["C", "2i", 0.4827, 0.9462, 0.8143], ["C", "2i", 0.4834, 0.1997, 0.1913], ["C", "2i", 0.4869, 0.4502, 0.6441], ["H", "2i", 0.0384, 0.7109, 0.457], ["H", "2i", 0.0735, 0.6852, 0.1311], ["H", "2i", 0.0256, 0.5708, 0.6664], ["H", "2i", 0.1104, 0.1195, 0.1753], ["H", "2i", 0.146, 0.8357, 0.9784], ["H", "2i", 0.2269, 1.0239, 0.7205], ["H", "2i", 0.2568, 0.4209, 0.8748], ["H", "2i", 0.3659, 0.505, 0.3324], ["H", "2i", 0.4284, 0.7839, 0.4468], ["H", "2i", 0.4278, 0.9529, 0.1298], ["H", "2i", 0.484, 0.6273, 0.9741], ["N", "2i", 0.1981, 0.9459, 0.3933], ["N", "2i", 0.2334, 0.7927, 0.6868], ["N", "2i", 0.3626, 0.71, 0.7298]], "relaxed_in": "r²SCAN+rVV10", "starting_structure": "a measured one from the Crystallography Open Database"}, "ground_state": {"method": "r²SCAN+rVV10", "program": "our DFT code", "energy_above_hull_meV_per_atom": 249, "magnetic_order": "none"}, "notes_on_the_results": {"notes": ["The remaining notes are on the crystal's structure and ground state.", "Its volume ends 9% smaller than in the measured structure from which it began. The calculation leaves out thermal and zero-point expansion."]}, "run_times": {"this_property": ["Our DFT code, r²SCAN+rVV10 single point with density of states (60 atoms, 36 k-points, 336-point k-mesh for the density of states): 3.9 min on 16 vCPUs (Intel Xeon)."]}}